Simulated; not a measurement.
{"material": "amorphous SiO₂/largely crystalline HfO₂ with an oxide layer of 75% Ta and 25% Gd", "family": "dipole layers between amorphous silica and largely crystalline hafnia", "design": {"dopant": "Gd", "codopant": "Ta", "share": 75}, "added_cations_1e14_per_cm2": {"Gd": 1.81, "Ta": 5.44}, "method": "Learned potentials made this structure. NEP89 quenched the two films, and PET-MAD relaxed them, and then, with every mass set to 25 u, melted the middle of the stack at 5000 K, held it at 3200 K for 4.5 ps, cooled it to 1400 K in 9 ps and then to 100 K, and relaxed it. r²SCAN in VASP at 420 eV (PAW, Γ point, dipole correction) then relaxed it for up to 12 steps, towards 0.12 eV/Å. Atoms tagged 0 stayed where the potentials put them, and those tagged 2 moved as one body. A threshold shift is the vacuum step of a blank, which is the same stack with a layer of HfO₂, less this stack's. The learned potential is poor for open 4f shells, so it melted Y in place of Gd, and only the DFT relaxation tells the two apart. There Gd is trivalent, with its 4f electrons held in the core, so their levels are left out of the gap. Our DFT code has no PAW file of Eu, Gd or Yb with 4f in the core, so VASP calculated these cells. The undoped ones are our DFT code's.", "check_against_measurements": "This method missed its check: for six elements, differences between mean shifts were 0.32 V off, where 0.25 was allowed and predicting no change gives 0.44. That supports a large change's direction, and not its size. The other quantities are unchecked. Measured with Gd alone, in other stacks: about −0.35 V from a cap of unknown dose, though +0.11 V without the gate's silicon overlayer (Caraveo-Frescas et al., Applied Physics Letters, 2012).", "limits": "There is no silicon channel, gate metal or fixed charge, and the layer was put at the interface by hand. The potentials have no explicit long-range electrostatics. PET-MAD's energies favour large dipoles more than r²SCAN's do, so it probably exaggerates differences between layers. The slab's free faces can set its gap. The melt's height is fixed by an assumed volume for each oxide, which the added thickness mostly repeats.", "note": "This is one small glass. Its step scatters from glass to glass by 0.6 to 1.2 V, depending on the layer, so only the mean of many is a prediction. A state's shares are of its weight inside VASP's PAW spheres, and another division would give other shares.", "zero_of_the_shifts": "The blank only adds HfO₂ to HfO₂, which should shift nothing, yet its vacuum step lies 0.26 ± 0.05 V from that of the stack with no layer, for an unknown cause. So the zero of these shifts is unsure by about that much, and those from the blank were mostly more negative than the measured ones. This layer's mean shift is negative from the blank and positive from the stack with no layer, so the calculation doesn't show which way it moves a threshold.", "threshold_shift_of_all_cells_V": {"mean": -0.2, "standard_error": 0.069, "cells": 125, "mean_from_the_stack_with_no_layer": 0.067}, "r2SCAN": {"vacuum_step_hafnia_less_silica_eV": -0.953, "slab_gap_eV": 4.104, "highest_filled_state_shares": {"Si": 0.0, "O": 0.95, "Hf": 0.05, "Ta": 0.0, "Gd": 0.0}, "lowest_empty_state_shares": {"Si": 0.0, "O": 0.16, "Hf": 0.12, "Ta": 0.72, "Gd": 0.0}, "threshold_shift_V": -0.888, "largest_force_left_eV_per_angstrom": 0.099, "dopants": {"Gd": {"effective_coordination_number": 5.13, "oxygen_bond_angstrom": 2.306, "share_of_its_oxygens_on_Si": 0.44, "share_of_its_oxygens_on_Hf": 0.44}, "Ta": {"effective_coordination_number": 5.26, "oxygen_bond_angstrom": 1.954, "share_of_its_oxygens_on_Si": 0.26, "share_of_its_oxygens_on_Hf": 0.59}}, "Si_O_Si_bridges": 42, "oxygens_on_one_Si": 12, "O_O_bonds": 0}, "structure_from_the_learned_potentials": {"cell_angstrom": [10.5, 10.5, 30.0], "elements": "Si O O O O Si Si O O O Si O Si O O Si Si O Si Si O O O O O O O Si O O Si O O O O O O O Si O Si Si O O Si O Si O O O O Si O O O O Si O O O Si O O Si O O Si O O Si Si Si O O O O Hf O O Hf Hf O O O O O Hf O O O O O Hf O O O Hf O O O O O O Hf O O Hf Hf Hf O O O O O Hf O O Hf Hf Hf O O Hf O O Hf O O O O Hf Hf O O Hf O Hf O Hf Hf O Hf Hf O O O O O O Ta O O O Ta Ta Ta O O O Gd O O Ta Ta O Gd O O O O", "tags": "11111010010010001101010101001101001111001001101010010010000111100101101111211121121112111212112221221111212212122111111222222121212211222212222211111111111111111111111111", "positions_angstrom": [[6.906, 3.809, 15.319], [1.068, 7.377, 14.903], [2.757, 8.889, 11.332], [9.884, 9.402, 14.638], [7.784, 3.61, 13.925], [1.683, 9.349, 6.088], [9.213, 6.787, 9.782], [3.358, 4.165, 8.683], [4.925, 0.256, 5.845], [8.571, 8.043, 10.593], [9.61, 0.079, 6.272], [5.833, 0.377, 8.312], [3.836, 1.687, 11.594], [0.012, 7.313, 8.964], [5.95, 8.423, 5.516], [5.747, 9.278, 8.582], [8.689, 1.906, 10.14], [3.77, 2.958, 12.634], [7.364, 8.308, 6.36], [6.165, 0.081, 12.896], [2.105, 6.207, 7.931], [10.019, 2.876, 10.364], [8.967, 1.576, 6.094], [7.487, 2.673, 16.309], [4.511, 8.769, 7.636], [6.176, 9.137, 10.134], [7.072, 8.589, 7.943], [4.584, 9.181, 6.042], [9.525, 1.518, 13.584], [2.513, 0.874, 11.99], [1.116, 0.447, 8.393], [5.175, 0.799, 11.819], [8.209, 4.13, 6.784], [3.106, 8.949, 5.364], [10.172, 1.807, 16.448], [2.509, 4.796, 14.639], [8.562, 0.247, 10.169], [7.408, 9.751, 12.242], [8.014, 2.541, 7.016], [8.266, 6.064, 8.684], [0.193, 8.495, 15.77], [0.682, 6.831, 7.559], [0.907, 7.991, 6.481], [0.434, 10.036, 12.411], [7.712, 9.443, 10.697], [1.533, 2.036, 8.378], [0.057, 0.201, 13.868], [8.243, 2.182, 8.588], [1.38, 4.761, 10.08], [2.145, 10.183, 7.399], [6.48, 2.259, 6.608], [1.708, 10.117, 11.402], [10.131, 0.107, 7.829], [10.202, 5.732, 6.903], [6.891, 1.267, 13.733], [7.892, 6.78, 6.191], [8.597, 5.654, 7.134], [3.987, 2.076, 7.418], [8.492, 9.428, 5.952], [9.496, 5.602, 10.891], [0.117, 4.301, 10.99], [3.35, 6.505, 10.309], [7.883, 2.335, 11.526], [5.31, 1.259, 7.049], [0.48, 10.253, 5.394], [3.681, 2.033, 10.025], [3.064, 2.584, 8.616], [1.183, 10.4, 9.898], [3.441, 6.884, 12.976], [2.675, 5.5, 9.251], [2.669, 7.285, 11.624], [8.074, 2.186, 13.145], [5.237, 2.675, 19.01], [0.194, 2.694, 20.667], [1.936, 9.292, 22.822], [5.301, 3.69, 15.106], [6.862, 8.949, 18.502], [2.04, 8.065, 18.969], [8.934, 9.292, 22.82], [0.261, 9.26, 19.121], [1.859, 6.646, 20.517], [3.686, 8.966, 24.634], [0.171, 7.85, 20.63], [2.037, 0.035, 19.03], [8.63, 2.772, 19.039], [1.931, 1.32, 22.62], [8.86, 5.88, 16.89], [0.201, 5.363, 21.001], [3.741, 5.319, 20.898], [5.435, 4.041, 22.82], [3.523, 2.626, 20.822], [8.936, 4.044, 22.824], [5.457, 6.528, 20.43], [5.572, 8.718, 16.608], [3.684, 1.273, 24.575], [0.184, 6.526, 24.585], [3.686, 10.405, 23.104], [9.209, 5.762, 18.963], [7.185, 6.524, 24.58], [1.936, 4.044, 22.819], [8.834, 8.658, 19.136], [7.224, 0.695, 20.819], [3.605, 0.078, 20.957], [5.298, 1.339, 20.411], [0.187, 3.714, 24.634], [3.173, 8.68, 15.016], [5.434, 7.82, 24.21], [0.184, 10.407, 23.105], [0.12, 4.216, 19.221], [7.183, 3.714, 24.636], [7.159, 5.535, 20.969], [0.184, 8.968, 24.634], [8.932, 1.32, 22.624], [9.869, 0.615, 18.729], [3.655, 3.922, 19.264], [7.026, 5.2, 16.148], [2.363, 2.69, 15.95], [9.129, 1.378, 20.512], [8.741, 6.972, 20.499], [8.934, 7.82, 24.211], [8.936, 6.572, 22.626], [3.686, 6.524, 24.582], [5.434, 2.569, 24.21], [5.432, 1.319, 22.624], [0.184, 1.274, 24.577], [1.877, 1.505, 20.477], [7.183, 8.966, 24.635], [1.942, 2.615, 18.666], [5.432, 6.567, 22.627], [0.205, 0.052, 20.969], [8.935, 2.569, 24.21], [1.934, 7.821, 24.214], [0.788, 9.51, 16.926], [7.136, 7.083, 17.699], [0.185, 5.159, 23.111], [5.436, 9.291, 22.818], [3.686, 5.158, 23.109], [7.185, 1.273, 24.581], [1.659, 0.988, 16.929], [7.185, 5.156, 23.108], [1.933, 6.572, 22.629], [1.935, 2.569, 24.206], [7.186, 10.407, 23.107], [3.684, 3.715, 24.634], [5.479, 9.581, 13.907], [5.057, 5.359, 18.554], [10.241, 4.342, 17.203], [6.883, 8.016, 20.427], [5.019, 6.455, 15.09], [3.693, 2.947, 14.56], [1.262, 0.73, 14.774], [3.66, 7.939, 20.906], [9.575, 5.404, 14.994], [3.095, 6.637, 14.876], [4.449, 9.824, 15.522], [5.308, 6.613, 16.988], [3.364, 6.64, 16.833], [0.249, 4.276, 12.615], [1.116, 6.987, 11.82], [10.155, 6.408, 13.167], [7.572, 0.123, 17.536], [3.476, 0.184, 16.936], [3.589, 9.167, 19.484], [8.599, 1.666, 17.466], [5.255, 10.232, 19.141], [0.363, 3.644, 15.149], [1.896, 5.186, 19.086], [4.235, 1.208, 14.721], [4.9, 7.826, 18.757], [9.62, 7.652, 16.614]]}, "structure_after_r2SCAN": {"cell_angstrom": [10.5, 10.5, 30.0], "elements": "Si O O O O Si Si O O O Si O Si O O Si Si O Si Si O O O O O O O Si O O Si O O O O O O O Si O Si Si O O Si O Si O O O O Si O O O O Si O O O Si O O Si O O Si O O Si Si Si O O O O Hf O O Hf Hf O O O O O Hf O O O O O Hf O O O Hf O O O O O O Hf O O Hf Hf Hf O O O O O Hf O O Hf Hf Hf O O Hf O O Hf O O O O Hf Hf O O Hf O Hf O Hf Hf O Hf Hf O O O O O O Ta O O O Ta Ta Ta O O O Gd O O Ta Ta O Gd O O O O", "tags": "11111010010010001101010101001101001111001001101010010010000111100101101111211121121112111212112221221111212212122111111222222121212211222212222211111111111111111111111111", "positions_angstrom": [[6.847, 3.763, 15.208], [1.0, 7.325, 14.806], [2.737, 8.874, 11.305], [9.813, 9.341, 14.559], [7.741, 3.579, 13.824], [1.683, 9.349, 6.088], [9.22, 6.769, 9.774], [3.358, 4.165, 8.683], [4.925, 0.256, 5.845], [8.575, 8.005, 10.614], [9.61, 0.079, 6.272], [5.833, 0.377, 8.312], [3.822, 1.642, 11.563], [0.012, 7.313, 8.964], [5.95, 8.423, 5.516], [5.747, 9.278, 8.582], [8.693, 1.868, 10.12], [3.746, 2.928, 12.567], [7.364, 8.308, 6.36], [6.142, 0.031, 12.853], [2.105, 6.207, 7.931], [10.031, 2.825, 10.369], [8.967, 1.576, 6.094], [7.412, 2.609, 16.172], [4.511, 8.769, 7.636], [6.176, 9.109, 10.128], [7.072, 8.589, 7.943], [4.584, 9.181, 6.042], [9.493, 1.48, 13.509], [2.49, 0.843, 11.973], [1.116, 0.447, 8.393], [5.164, 0.759, 11.774], [8.209, 4.13, 6.784], [3.106, 8.949, 5.364], [10.11, 1.724, 16.299], [2.461, 4.732, 14.545], [8.564, 0.208, 10.138], [7.414, 9.725, 12.222], [8.014, 2.541, 7.016], [8.266, 6.064, 8.684], [0.14, 8.439, 15.686], [0.682, 6.831, 7.559], [0.907, 7.991, 6.481], [0.383, 9.989, 12.347], [7.717, 9.411, 10.682], [1.533, 2.036, 8.378], [0.002, 0.149, 13.802], [8.243, 2.182, 8.588], [1.38, 4.741, 10.072], [2.145, 10.183, 7.399], [6.48, 2.259, 6.608], [1.683, 10.091, 11.38], [10.131, 0.107, 7.829], [10.202, 5.732, 6.903], [6.87, 1.214, 13.692], [7.892, 6.78, 6.191], [8.597, 5.654, 7.134], [3.987, 2.076, 7.418], [8.492, 9.428, 5.952], [9.494, 5.552, 10.839], [0.114, 4.264, 10.971], [3.358, 6.517, 10.273], [7.848, 2.299, 11.469], [5.31, 1.259, 7.049], [0.48, 10.253, 5.394], [3.678, 1.996, 10.001], [3.064, 2.584, 8.616], [1.166, 10.384, 9.882], [3.455, 6.825, 12.892], [2.675, 5.5, 9.251], [2.654, 7.271, 11.583], [8.036, 2.139, 13.082], [5.101, 2.57, 18.821], [0.072, 2.579, 20.476], [1.795, 9.189, 22.608], [5.247, 3.648, 15.003], [6.75, 8.895, 18.366], [1.907, 7.957, 18.787], [8.794, 9.189, 22.607], [0.124, 9.145, 18.94], [1.729, 6.538, 20.313], [3.545, 8.863, 24.421], [0.043, 7.723, 20.425], [1.892, -0.07, 18.887], [8.509, 2.665, 18.876], [1.791, 1.216, 22.407], [8.789, 5.835, 16.774], [0.105, 5.244, 20.814], [3.616, 5.218, 20.7], [5.294, 3.937, 22.607], [3.396, 2.524, 20.631], [8.795, 3.941, 22.61], [5.33, 6.438, 20.256], [5.51, 8.641, 16.484], [3.544, 1.17, 24.361], [0.043, 6.422, 24.371], [3.546, 10.302, 22.89], [9.099, 5.664, 18.823], [7.045, 6.421, 24.366], [1.796, 3.94, 22.605], [8.691, 8.609, 19.032], [7.096, 0.588, 20.618], [3.481, -0.018, 20.763], [5.173, 1.242, 20.218], [0.047, 3.611, 24.42], [3.092, 8.639, 14.854], [5.294, 7.716, 23.997], [0.043, 10.304, 22.891], [-0.005, 4.114, 19.062], [7.043, 3.611, 24.422], [7.019, 5.438, 20.77], [0.044, 8.864, 24.42], [8.792, 1.217, 22.41], [9.76, 0.51, 18.556], [3.533, 3.815, 19.093], [6.971, 5.154, 16.027], [2.292, 2.627, 15.861], [9.007, 1.271, 20.323], [8.593, 6.894, 20.321], [8.794, 7.717, 23.997], [8.796, 6.468, 22.413], [3.546, 6.42, 24.369], [5.294, 2.465, 23.996], [5.292, 1.216, 22.41], [0.044, 1.17, 24.363], [1.749, 1.402, 20.304], [7.042, 8.862, 24.421], [1.829, 2.496, 18.496], [5.292, 6.464, 22.413], [0.068, -0.057, 20.78], [8.794, 2.465, 23.996], [1.793, 7.718, 24.0], [0.744, 9.472, 16.798], [7.075, 7.023, 17.585], [0.045, 5.056, 22.898], [5.295, 9.187, 22.605], [3.545, 5.054, 22.895], [7.045, 1.17, 24.367], [1.577, 0.939, 16.828], [7.045, 5.053, 22.895], [1.793, 6.468, 22.416], [1.794, 2.466, 23.993], [7.046, 10.304, 22.893], [3.544, 3.612, 24.42], [5.426, 9.505, 13.814], [4.944, 5.253, 18.375], [10.119, 4.263, 17.056], [6.743, 7.92, 20.28], [4.953, 6.38, 14.969], [3.631, 2.895, 14.488], [1.235, 0.664, 14.675], [3.524, 7.834, 20.716], [9.489, 5.427, 14.891], [3.014, 6.582, 14.774], [4.371, 9.757, 15.421], [5.258, 6.53, 16.858], [3.29, 6.617, 16.701], [0.201, 4.267, 12.594], [1.098, 6.966, 11.766], [10.028, 6.476, 13.07], [7.464, 0.027, 17.359], [3.37, 0.062, 16.854], [3.458, 9.071, 19.292], [8.518, 1.561, 17.3], [5.142, 10.138, 18.983], [0.278, 3.598, 14.983], [1.775, 5.07, 18.898], [4.221, 1.161, 14.672], [4.81, 7.729, 18.605], [9.632, 7.601, 16.622]]}, "run_times": ["melt and quench of 2 cells with the learned potential PET-MAD, 64 runs (170 atoms): 2,797 to 6,468 s each on 4 vCPUs (AMD EPYC, Intel Xeon).", "r²SCAN relaxation in VASP, 127 runs (170 atoms): 1,144 to 11,300 s each on 16 vCPUs (AMD EPYC, Intel Xeon).", "HSE06 single point in VASP, 4 runs (170 atoms): 1,618 to 2,633 s each on 16 vCPUs (AMD EPYC)."]}